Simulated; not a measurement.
{"formula": "LaYAg4", "space_group": "Cmmm", "property": "electric field gradients and quadrupole couplings", "method": {"name": "r²SCAN", "program": "dft", "known_error": "In our tests on 74 crystals, 83 quadrupole couplings of various elements lay typically 10% from the measured ones, and within 25% four times in five, though small ones can be far off."}, "notes": ["The gradients are for atoms at rest. Vzz is the tensor's principal value of largest size. A coupling is the size of eQVzz/h, for the isotope's tabulated quadrupole moment Q (Stone, IAEA, INDC(NDS)-0833, 2021). A site's number counts its element's sites in the structure's order."], "caution": "Some of these results are doubtful; see the notes after them.", "structure": {"cell": {"a": 5.386, "b": 9.45, "c": 5.367}, "sites": [["La", "2a", 0, 0, 0], ["Y", "2c", 0.5, 0, 0.5], ["Ag", "4i", 0, 0.3304, 0], ["Ag", "4j", 0, 0.1791, 0.5]], "relaxed_in": "r²SCAN", "starting_structure": "a calculated one from the Alexandria database"}, "values": {"sites": {"La": {"Vzz_1e21_V_per_m2": 1.27, "asymmetry": 0.72, "Vzz_axis": "along b (towards a neighbouring Ag)", "isotope": "139La", "quadrupole_coupling_size_MHz": 6.35, "highest_NQR_line_MHz": 1.29}, "Y": {"Vzz_1e21_V_per_m2": -1.36, "asymmetry": 0.3}, "Ag1": {"Vzz_1e21_V_per_m2": 3.42, "asymmetry": 0.33}, "Ag2": {"Vzz_1e21_V_per_m2": 2.46, "asymmetry": 0.81}}}, "ground_state": {"method": "r²SCAN", "program": "dft", "energy_above_hull_meV_per_atom": 52, "magnetic_order": "none"}, "notes_on_the_results": {"notes": ["At Y, Ag1 and Ag2, a coarser mesh of k-points may change the gradient by up to a quarter, or by 0.04 × 10²¹ V/m² where it is small.", "Where the asymmetry is near 1, Vzz's sign and axis say little."]}, "run_times": {"this_property": ["r²SCAN single point with electric field gradients (6 atoms, 2,970 k-points): 24 s on 16 vCPUs (AMD EPYC).", "r²SCAN single point with electric field gradients (6 atoms, 1,344 k-points): 35 s on 4 vCPUs (AMD EPYC).", "Together these used 8.7 vCPU-minutes."]}}